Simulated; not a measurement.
{"property": "hyperfine couplings of a paramagnetic defect, as ESR and ENDOR would see them", "host": "wurtzite ZnO", "formula": "ZnO", "defect": "Si on a site of Zn next to a vacancy of Zn", "symbol": "Si_Zn–v_Zn", "charge": 1, "spin_S": "1/2", "method": "Every coupling is calculated by DFT, and not measured, in the plane-wave PAW program VASP 6.6.1 (a patched build), with the tensors as in Szász, Hornos, Marsman and Gali (Phys. Rev. B 88, 075202). Each is under its method's name: the screened hybrid HSE06; DD-PBE0, an unscreened hybrid with a share of 1/ε∞ = 0.229 of exact exchange (with ε∞ from r²SCAN in our DFT code); the meta-GGA r²SCAN; or the GGA PBEsol. With less exact exchange a trapped carrier tends to spread further. The cell has 140 sites, on r²SCAN's lattice from our DFT code, with the Γ point alone, a cutoff of 400 eV and the PAW files O, Si_GW and Zn_GW. The starting structure and the spin came from an earlier search over sites, shapes and spins, in r²SCAN and HSE06 in our DFT code. HSE06 relaxed it at that spin, aiming at forces under 0.05 eV/Å. Each method was then made self-consistent at that one structure and spin, from HSE06's orbitals. To show the one k-point's error, which is probably smaller in the hybrids, PBEsol was also run on a 2×2×2 Monkhorst–Pack mesh. The contact term includes VASP's perturbative term for the core's polarisation at O, which VASP finds with a GGA's potential in every method. It leaves out the frozen core's polarisation at Si and Zn. The calculation is scalar-relativistic, with no spin–orbit coupling, and so has no g shift and no orbital term. It has no vibrations either. Nuclear spins, moments and abundances are from EasySpin's table, after Stone (IAEA INDC(NDS)-0658 and 0650). For Zn the quadrupole moment is from Stone's later table (INDC(NDS)-0833).", "lab_check": "For nuclei other than transition-metal guests' own, the method passed its check against 73 measured couplings of 45 centres: HSE06's median error in a coupling's size was 7%, with 65 within 30%. DD-PBE0's was 7%, r²SCAN's 10% and PBEsol's 19%. HSE06's median error in 16 measured quadrupole couplings' sizes was 8%, and 58 of 71 centres had the point group of their source's model. Signs weren't checked, and many of the measured values were read from abstracts or from others' tables. Another 8 measured centres have no finished calculation.", "known_error": "In tests in HSE06 on a few centres, the largest coupling of the atom with the most spin changed by up to 7% in a cell twice as large (5 centres, in SiC, AlN, Si₃N₄ and HfO₂), by up to 3% with a higher cutoff and finer grids (9 centres), and by under 1% when relaxed further (10). In the first two of those tests, weaker couplings changed by up to 11% and 6%. All of those were at the Γ point. For five more centres in smaller cells of InGaZnO₄, In₂O₃ and ZnO, three of them at a mean-value point, the higher cutoff and finer grids changed none by over 4%. In narrower gaps the spin reaches further, and the errors are larger: for Se⁺ in Si, in PBEsol, 512 sites on a mesh changed the nearest Si's coupling by about 20%, and a weaker one by over a factor of two. Each PAW file was tested on a few small radicals or free ions, against all-electron X2C in PySCF in the same functional, with the coupling's operator by our own code. Each isotope below has VASP's error in a for the worst test with s-like spin, and for the worst with pure p or d spin, whose a comes from polarisation alone, where there was such a test. Those errors are percentages of the all-electron HSE06 value, and a positive one lies on the side away from zero. With p or d spin, much of r²SCAN's and PBEsol's difference from HSE06 in a is this error in the core's treatment, so b and the atoms' spins compare the functionals more fairly. The field gradients weren't tested in that way. Quadrupole couplings of B, Zn, Ga, Ge and In may be somewhat off. Searching 61 defects again, with three times the random moves, found a lower state at 7 of their 183 stable charges (4%).", "definitions": "Couplings are for H = S·A·I, with the state's whole spin S, and include the sign of the isotope's magnetic moment. The isotropic part a is the contact term. The axial part b is half of the dipolar principal value of largest size, so an axial tensor has a + 2b along its axis and a − b across it. At g = 2, 28.0 MHz splits a line by 1 mT. Vzz is the electric field gradient's principal value of largest size, and η is |Vxx − Vyy|/|Vzz|. In the methods other than HSE06, b and Vzz are from the principal values whose axes lie nearest to HSE06's. An atom's spin is the net spin, in electrons, of all the space that is nearer to it than to any other atom, so a vacancy's is shared among its neighbours. The parts by angular momentum are those within its PAW sphere, which misses much of a diffuse orbital and can take in some of a neighbour's. Places are in Å from the defect's middle. They and the axes are in the Cartesian frame of the primitive cell below. A small v is a vacancy.", "structure_in_HSE06": {"in_words": "One Si lies on a 4-fold site of Zn, with 4 O at 1.62 to 1.67 Å. A 4-fold site of Zn is empty, 3.28 Å from the Si.", "atoms_as_element_x_y_z_spin": ["Si -1.64 0.02 -0.01 0.00", "O -0.41 0.88 -0.59 0.00", "O -1.63 -1.56 -0.53 0.00", "O -1.63 0.00 1.66 0.00", "O -3.05 0.76 -0.52 0.00", "O 1.68 -1.96 -0.68 0.01", "O 1.66 -0.01 2.14 0.01", "O 3.49 1.04 -0.71 0.87"]}, "spin_on_all_atoms_by_element": {"HSE06": {"O": 0.98, "Si": 0.0, "Zn": 0.02}, "DD-PBE0": {"O": 0.98, "Si": 0.0, "Zn": 0.02}, "r²SCAN": {"O": 0.92, "Si": 0.0, "Zn": 0.08}, "PBEsol": {"O": 0.87, "Si": 0.0, "Zn": 0.13}, "PBEsol on the mesh": {"O": 0.88, "Si": 0.0, "Zn": 0.12}}, "isotopes": {"²⁹Si": {"I": "1/2", "γ/2π_MHz/T": -8.465, "natural_abundance_percent": 4.6832, "tests_on_radicals": {"with s-like spin": {"all_electron_a_in_HSE06_MHz": -416, "VASP's_error_percent": {"HSE06": 1, "r²SCAN": -5, "PBEsol": 2}}, "with pure p spin": {"all_electron_a_in_HSE06_MHz": -145, "VASP's_error_percent": {"HSE06": 3, "r²SCAN": -15, "PBEsol": 8}}, "VASP's_error_in_b_in_HSE06_percent": -1}}, "¹⁷O": {"I": "5/2", "γ/2π_MHz/T": -5.774, "Q_barn": -0.0256, "natural_abundance_percent": 0.038, "tests_on_radicals": {"with s-like spin": {"all_electron_a_in_HSE06_MHz": -275, "VASP's_error_percent": {"HSE06": 3, "r²SCAN": 15, "PBEsol": 6}}, "with pure p spin": {"all_electron_a_in_HSE06_MHz": -58.8, "VASP's_error_percent": {"HSE06": 5, "r²SCAN": 69, "PBEsol": 19}}, "VASP's_error_in_b_in_HSE06_percent": 2}}, "⁶⁷Zn": {"I": "5/2", "γ/2π_MHz/T": 2.669, "Q_barn": 0.122, "natural_abundance_percent": 4.1, "tests_on_radicals": {"with s-like spin": {"all_electron_a_in_HSE06_MHz": 577, "VASP's_error_percent": {"HSE06": -2, "r²SCAN": -1, "PBEsol": 0}}, "VASP's_error_in_b_in_HSE06_percent": 3}}}, "about_the_shells": "No symmetry was imposed on the runs. The approximate point group has those of the crystal's operations that keep the nearby atoms within 0.07 Å (0.2 Å in a flexible network, if its bonds match), and the main spins and their couplings within 15%, in HSE06 or on a mesh if one was run. Spins and tensors are averaged over it, since the supercell and its k-point often have less symmetry than the defect. Where they split like nuclei by more than that, the group found is too low. A shell is the nuclei of one element that lie about as far from the defect's middle and whose principal values match within about 5% of the largest, by symmetry or by chance. Its values are their mean, and its place, neighbours and axis are those of one of them. Only the defect's own atoms, those with the most spin and the most strongly coupled are given, and none that lies nearly as close to the defect's image in the next cell. The values are for one frozen structure, whose spin can be gathered on fewer atoms than ESR finds. A real centre that hops or tunnels between like distortions shows their average, and one on another of the host's sites may differ.", "approximate_point_group": "C1", "shells": [{"nucleus": "²⁹Si", "count": 1, "role": "the defect's own", "place_Å": "-1.64 0.02 -0.01", "from_the_nearest_atom_with_the_most_spin_Å": 5.28, "neighbours": "4 O at 1.62 to 1.67 Å", "spin_on_each_atom": {"HSE06": 0.0, "DD-PBE0": 0.0, "r²SCAN": 0.0, "PBEsol": 0.0, "PBEsol on the mesh": 0.0}, "isotropic_a_MHz": {"HSE06": 0.09, "DD-PBE0": 0.11, "r²SCAN": 0.16, "PBEsol": 0.17, "PBEsol on the mesh": 0.18}, "axial_b_MHz": {"HSE06": -0.1, "DD-PBE0": -0.09, "r²SCAN": -0.07, "PBEsol": -0.06, "PBEsol on the mesh": -0.06}, "principal_values_in_HSE06_MHz": [0.19, 0.17, -0.1], "axis_of_b_in_HSE06": "0.98 0.17 -0.13"}, {"nucleus": "¹⁷O", "count": 1, "role": "the one with the most spin in HSE06", "place_Å": "3.49 1.04 -0.71", "neighbours": "3 Zn at 2.00 to 2.01 Å", "spin_on_each_atom": {"HSE06": 0.868, "DD-PBE0": 0.854, "r²SCAN": 0.579, "PBEsol": 0.421, "PBEsol on the mesh": 0.438}, "spin_in_its_sphere_in_HSE06": {"s": 0.013, "p": 0.689}, "isotropic_a_MHz": {"HSE06": -55.4, "DD-PBE0": -52.8, "r²SCAN": -71.5, "PBEsol": -17.6, "PBEsol on the mesh": -18.6}, "core's_part_of_a_in_HSE06_MHz": 109, "axial_b_MHz": {"HSE06": -127, "DD-PBE0": -125, "r²SCAN": -85.5, "PBEsol": -60.1, "PBEsol on the mesh": -62.3}, "principal_values_in_HSE06_MHz": [-309, 71.5, 71.3], "axis_of_b_in_HSE06": "0.80 0.50 -0.33", "quadrupole_coupling_eQVzz/h_MHz": {"HSE06": -13.4, "DD-PBE0": -13.1, "r²SCAN": -7.09, "PBEsol": -3.4, "PBEsol on the mesh": -3.67}, "η_in_HSE06": 0.0}, {"nucleus": "⁶⁷Zn", "count": 1, "place_Å": "3.24 2.87 0.07", "from_the_nearest_atom_with_the_most_spin_Å": 2.0, "neighbours": "4 O at 1.94 to 2.00 Å", "spin_on_each_atom": {"HSE06": 0.006, "DD-PBE0": 0.006, "r²SCAN": 0.012, "PBEsol": 0.015, "PBEsol on the mesh": 0.015}, "spin_in_its_sphere_in_HSE06": {"s": -0.005, "p": -0.006, "d": 0.016}, "isotropic_a_MHz": {"HSE06": -19.2, "DD-PBE0": -19.2, "r²SCAN": -20.2, "PBEsol": -14.6, "PBEsol on the mesh": -14.6}, "axial_b_MHz": {"HSE06": -1.83, "DD-PBE0": -1.92, "r²SCAN": -2.39, "PBEsol": -2.31, "PBEsol on the mesh": -2.3}, "principal_values_in_HSE06_MHz": [-22.8, -17.7, -16.9], "axis_of_b_in_HSE06": "0.50 -0.28 0.82", "quadrupole_coupling_eQVzz/h_MHz": {"HSE06": 13.6, "DD-PBE0": 13.5, "r²SCAN": 11.0, "PBEsol": 9.6, "PBEsol on the mesh": 9.68}, "η_in_HSE06": 0.36}, {"nucleus": "⁶⁷Zn", "count": 1, "place_Å": "4.96 -0.09 0.06", "from_the_nearest_atom_with_the_most_spin_Å": 2.0, "neighbours": "4 O at 1.94 to 2.00 Å", "spin_on_each_atom": {"HSE06": 0.004, "DD-PBE0": 0.005, "r²SCAN": 0.01, "PBEsol": 0.013, "PBEsol on the mesh": 0.013}, "spin_in_its_sphere_in_HSE06": {"s": -0.004, "p": -0.006, "d": 0.015}, "isotropic_a_MHz": {"HSE06": -17.7, "DD-PBE0": -17.7, "r²SCAN": -18.0, "PBEsol": -13.6, "PBEsol on the mesh": -13.6}, "axial_b_MHz": {"HSE06": -1.63, "DD-PBE0": -1.71, "r²SCAN": -1.88, "PBEsol": -1.74, "PBEsol on the mesh": -1.69}, "principal_values_in_HSE06_MHz": [-20.9, -16.6, -15.4], "axis_of_b_in_HSE06": "0.01 0.53 0.85", "quadrupole_coupling_eQVzz/h_MHz": {"HSE06": 14.2, "DD-PBE0": 14.1, "r²SCAN": 11.8, "PBEsol": 10.5, "PBEsol on the mesh": 10.5}, "η_in_HSE06": 0.47}, {"nucleus": "⁶⁷Zn", "count": 1, "place_Å": "3.24 0.90 -2.70", "from_the_nearest_atom_with_the_most_spin_Å": 2.01, "neighbours": "4 O at 1.93 to 2.01 Å", "spin_on_each_atom": {"HSE06": 0.007, "DD-PBE0": 0.008, "r²SCAN": 0.015, "PBEsol": 0.017, "PBEsol on the mesh": 0.018}, "spin_in_its_sphere_in_HSE06": {"s": -0.004, "p": -0.006, "d": 0.018}, "isotropic_a_MHz": {"HSE06": -17.5, "DD-PBE0": -17.5, "r²SCAN": -18.3, "PBEsol": -13.3, "PBEsol on the mesh": -13.5}, "axial_b_MHz": {"HSE06": 2.15, "DD-PBE0": 2.25, "r²SCAN": 2.75, "PBEsol": 2.56, "PBEsol on the mesh": 2.57}, "principal_values_in_HSE06_MHz": [-20.1, -19.1, -13.1], "axis_of_b_in_HSE06": "0.62 0.35 0.70", "quadrupole_coupling_eQVzz/h_MHz": {"HSE06": 13.9, "DD-PBE0": 13.7, "r²SCAN": 9.24, "PBEsol": 7.12, "PBEsol on the mesh": 7.37}, "η_in_HSE06": 0.13}, {"nucleus": "¹⁷O", "count": 1, "place_Å": "4.87 3.71 -0.60", "from_the_nearest_atom_with_the_most_spin_Å": 3.01, "neighbours": "4 Zn at 1.96 to 1.99 Å", "spin_on_each_atom": {"HSE06": 0.031, "DD-PBE0": 0.033, "r²SCAN": 0.045, "PBEsol": 0.044, "PBEsol on the mesh": 0.043}, "spin_in_its_sphere_in_HSE06": {"s": 0.001, "p": 0.029}, "isotropic_a_MHz": {"HSE06": -4.46, "DD-PBE0": -4.21, "r²SCAN": -5.25, "PBEsol": -1.49, "PBEsol on the mesh": -2.19}, "core's_part_of_a_in_HSE06_MHz": 4.84, "axial_b_MHz": {"HSE06": -5.81, "DD-PBE0": -6.11, "r²SCAN": -7.98, "PBEsol": -7.51, "PBEsol on the mesh": -7.08}, "principal_values_in_HSE06_MHz": [-16.1, 1.38, 1.32], "axis_of_b_in_HSE06": "0.60 0.80 -0.05", "quadrupole_coupling_eQVzz/h_MHz": {"HSE06": -0.58, "DD-PBE0": -0.61, "r²SCAN": -0.69, "PBEsol": -0.58, "PBEsol on the mesh": -0.57}, "η_in_HSE06": 0.54}, {"nucleus": "¹⁷O", "count": 1, "place_Å": "6.50 0.92 -0.62", "from_the_nearest_atom_with_the_most_spin_Å": 3.01, "neighbours": "4 Zn at 1.97 to 1.98 Å", "spin_on_each_atom": {"HSE06": 0.027, "DD-PBE0": 0.029, "r²SCAN": 0.037, "PBEsol": 0.036, "PBEsol on the mesh": 0.036}, "spin_in_its_sphere_in_HSE06": {"s": 0.001, "p": 0.026}, "isotropic_a_MHz": {"HSE06": -3.82, "DD-PBE0": -3.52, "r²SCAN": -3.85, "PBEsol": -0.72, "PBEsol on the mesh": -1.58}, "core's_part_of_a_in_HSE06_MHz": 4.24, "axial_b_MHz": {"HSE06": -5.14, "DD-PBE0": -5.36, "r²SCAN": -6.6, "PBEsol": -6.14, "PBEsol on the mesh": -5.91}, "principal_values_in_HSE06_MHz": [-14.1, 1.36, 1.28], "axis_of_b_in_HSE06": "0.99 0.15 -0.06", "quadrupole_coupling_eQVzz/h_MHz": {"HSE06": -0.48, "DD-PBE0": -0.51, "r²SCAN": -0.61, "PBEsol": -0.61, "PBEsol on the mesh": -0.52}, "η_in_HSE06": 0.3}, {"nucleus": "⁶⁷Zn", "count": 1, "place_Å": "6.51 2.78 0.02", "from_the_nearest_atom_with_the_most_spin_Å": 3.56, "neighbours": "4 O at 1.97 to 1.98 Å", "spin_on_each_atom": {"HSE06": -0.001, "DD-PBE0": -0.001, "r²SCAN": 0.001, "PBEsol": 0.003, "PBEsol on the mesh": 0.003}, "spin_in_its_sphere_in_HSE06": {"d": 0.001}, "isotropic_a_MHz": {"HSE06": -1.72, "DD-PBE0": -1.81, "r²SCAN": -3.69, "PBEsol": -3.53, "PBEsol on the mesh": -2.99}, "axial_b_MHz": {"HSE06": -0.1, "DD-PBE0": -0.11, "r²SCAN": -0.4, "PBEsol": -0.56, "PBEsol on the mesh": -0.47}, "principal_values_in_HSE06_MHz": [-1.91, -1.71, -1.53], "quadrupole_coupling_eQVzz/h_MHz": {"HSE06": -1.32, "DD-PBE0": -1.3, "r²SCAN": -0.74, "PBEsol": -0.5, "PBEsol on the mesh": -0.48}, "η_in_HSE06": 0.9}], "agreement_between_methods": {"about": "Each is against HSE06. The overlap is 1 − Σ|s − s′|/Σ(|s| + |s′|) over all atoms, and is 1 where their spins are the same. The counts and the mean are over the shells above that have a principal value of 5 MHz or more in HSE06, and the mean is of the changes' sizes, in the principal value whose axis lies nearest to that of HSE06's largest. DD-PBE0 has nearly HSE06's share of exact exchange in this host, so their agreement is little test.", "DD-PBE0": {"overlap_of_the_atoms'_spins": 0.99, "shells_with_the_same_sign_of_a": "6 of 6", "same_strongest_shell": true, "mean_change_in_the_largest_principal_value_percent": 1}, "r²SCAN": {"overlap_of_the_atoms'_spins": 0.71, "shells_with_the_same_sign_of_a": "6 of 6", "same_strongest_shell": true, "mean_change_in_the_largest_principal_value_percent": 16}, "PBEsol": {"overlap_of_the_atoms'_spins": 0.56, "shells_with_the_same_sign_of_a": "6 of 6", "same_strongest_shell": true, "mean_change_in_the_largest_principal_value_percent": 21}}, "host_crystal": {"space_group": "P6_3mc", "primitive_cell_Å": ["3.2354 0.0000 0.0000", "-1.6177 2.8020 0.0000", "0.0000 0.0000 5.2115"], "supercell_matrix": [[2, 4, -1], [1, -3, -1], [-4, -3, -1]], "nearest_image_Å": 12.4}, "run_times": ["a rough start in PBEsol or PBEsol+U, an HSE06 relaxation, and the couplings in HSE06 and then in the three other methods, and in PBEsol on a mesh, in VASP (139 atoms): 3,752 s on 32 vCPUs (Intel Xeon)."]}